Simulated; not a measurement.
{"formula": "SrCaAg2Cl6", "space_group": "R3", "property": "relaxed structure and formation energy", "method": {"name": "r²SCAN+rVV10", "program": "dft"}, "notes": ["A learned potential took the relaxation's first steps, and DFT finished it. No distortion of lower symmetry was looked for, except any that an order of spins or orbitals brings, so the crystal may be unstable against one.", "The hull is built from a list of measured and predicted phases of these elements, in the same method. Most of those were relaxed by a learned potential and then loosely by DFT, which in a few left the potential's cell as it was.", "In our tests the cohesive energies of 22 transition metals missed by 0.4 eV per atom on average, and a compound carries its elements' errors in proportion.", "A label such as Ag1 counts that element's sites, in the structure's order.", "Our list of phases has no other structure of this formula, so none was compared.", "r²SCAN+rVV10 puts Cu's and Ag's filled d levels too high, so such a compound's gap is typically 1 to 2 eV too narrow, and can close."], "values": {"formation_energy_eV_per_atom": -1.945, "energy_above_hull_meV_per_atom": 46, "cohesive_energy_eV_per_atom": 3.78, "band_gap_eV": 3.06, "gap_is_direct": true, "least_direct_gap_eV": 3.06, "density_g_per_cm3": 3.51, "volume_Å3_per_atom": 26.31, "magnetic_order": "none", "dimensions_of_bonding": 3, "is_polar": true, "nearest_neighbours_Å": {"Ag–Cl": 2.67, "Ca–Cl": 2.72, "Sr–Cl": 2.85}, "neighbours": {"Ag1": "6 Cl (3 at 2.67 and 3 at 2.84 Å) [AgCl₆ octahedron, angles 84 to 98°]", "Ag2": "6 Cl (3 at 2.68 and 3 at 2.86 Å) [AgCl₆ octahedron, angles 79 to 100°]", "Sr": "6 Cl (3 at 2.85 and 3 at 2.91 Å) [SrCl₆ octahedron, angles 82 to 101°]", "Ca": "6 Cl (3 at 2.72 and 3 at 2.75 Å) [CaCl₆ octahedron, angles 83 to 98°]", "Cl1": "2 Ag at 2.67 and 2.86 Å, 1 Ca at 2.75 Å and 1 Sr at 2.85 Å", "Cl2": "2 Ag at 2.68 and 2.84 Å, 1 Ca at 2.72 Å and 1 Sr at 2.91 Å"}, "shortest_distances_of_other_pairs_Å": {"Ag–Sr": 3.69, "Ag–Ca": 3.72}, "lowest_mixture_of_other_formulas": [{"formula": "AgCl", "space_group": "Fm-3m", "share_of_atoms": 0.4, "formation_energy_eV_per_atom": -0.673, "structure_is_from": "the Materials Project"}, {"formula": "CaCl2", "space_group": "Pbca", "share_of_atoms": 0.3, "formation_energy_eV_per_atom": -2.808, "structure_is_by_analogy": true}, {"formula": "SrCl2", "space_group": "Pnma", "share_of_atoms": 0.3, "formation_energy_eV_per_atom": -2.932, "structure_is_by_analogy": true}], "energy_above_that_mixture_meV_per_atom": 46}, "structure": {"cell": {"a": 6.932, "c": 18.966}, "sites": [["Ag", "3a", 0, 0, 0], ["Ag", "3a", 0, 0, 0.4943], ["Sr", "3a", 0, 0, 0.1947], ["Ca", "3a", 0, 0, 0.6906], ["Cl", "9b", 0.0213, 0.3125, 0.5971], ["Cl", "9b", 0.0146, 0.6657, 0.7611]], "relaxed_in": "r²SCAN+rVV10", "before_relaxation": {"source": "a calculated one from the Alexandria database", "space_group": "R3", "cell": {"a": 7.051, "c": 19.281}, "sites": [["Ag", "3a", 0, 0, 0], ["Ag", "3a", 0, 0, 0.4957], ["Sr", "3a", 0, 0, 0.198], ["Ca", "3a", 0, 0, 0.6949], ["Cl", "9b", 0.0144, 0.3078, 0.6023], ["Cl", "9b", 0.0177, 0.6691, 0.7657]]}}, "notes_on_the_results": {"notes": ["Through its 6 Cl, Ag1 shares a face with 1 Sr, edges with 3 Ca, and corners with 6 Ag (Ag–Cl–Ag 132 to 138°) and 3 Sr. Through its 6 Cl, Ag2 shares a face with 1 Ca, edges with 3 Sr, and corners with 6 Ag (Ag–Cl–Ag 132 to 138°) and 3 Ca. Through its 6 Cl, Sr shares a face with 1 Ag, edges with 3 Ag, and corners with 3 Ag and 6 Ca. Through its 6 Cl, Ca shares a face with 1 Ag, edges with 3 Ag, and corners with 3 Ag and 6 Sr.", "The formation energy is relative to fcc Ag, fcc Sr (ferromagnetic in r²SCAN+rVV10, unlike the real metal; the moments lower that metal by about 8 meV per Sr atom), fcc Ca and Cl₂ molecules.", "The CaCl₂ in the mixture lies 10 meV per atom below a measured form, which is in space group Pnnm (COD 1011280).", "The SrCl₂ in the mixture lies 9 meV per atom below a measured form, which is in space group Fm-3m (COD 1541509).", "No moments survive from a start with parallel spins.", "The band gap is direct, at Γ. The valence bands are as high at the zone-boundary point k = (0, 0.5, 1), to within 0.01 eV. Here k is in the reciprocal axes of the conventional cell."], "on_the_method": {"known_error": "On compounds with a large volume per atom in our tests, it missed measured formation enthalpies by 0.06 eV per atom and volumes by 1.7% on average. Its competing phases and elements may have used any of our builds. Put on one zero, their energies agreed within 0.13 meV per atom in nine of ten, but about one magnetic run in fifty ended in another state."}}, "run_times": {"relaxation_and_ground_state": ["The learned potential PET-MAD, first guess at the structure, which DFT may not use (10 atoms): 17 s on 4 vCPUs (AMD EPYC).", "r²SCAN+rVV10 single point, 2 runs (10 atoms): 10 s (162 k-points) and 11 s (50 k-points, spin-polarised) on 4 vCPUs (AMD EPYC).", "r²SCAN+rVV10 relaxation (10 atoms, 50 k-points, 6 steps): 10 s on 16 vCPUs (Intel Xeon).", "r²SCAN+rVV10 single point with band energies, 2 runs (10 atoms, 50 k-points): 6 s (bands at 10 k-points) and 11 s (bands at 40 k-points) on 4 vCPUs (AMD EPYC).", "Together these used 6.3 vCPU-minutes."]}}